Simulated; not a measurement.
{"formula": "C8H8F6N2O4S2", "space_group": "Cc", "property": "band gap", "method": {"name": "HSE06, without phonons or spin–orbit coupling, but for the values that name the coupling", "program": "dft", "known_error": "In our tests on crystals of molecules or rare-gas atoms, HSE06's gap was 2 to 4.6 eV narrower than our G₀W₀'s and 3.8 narrower than one measured band gap, though 0.3 above one edge of absorption."}, "notes": ["HSE06's band edges were sought on its k-mesh, at points where the ground state's bands lie at or near their edges, and where its own levels pointed to a narrower gap. So a place that symmetry doesn't fix is usually taken from those bands, and is only rough.", "Coordinates of k are in the reciprocal axes of the conventional cell."], "structure": {"cell": {"a": 14.478, "b": 10.241, "c": 9.815, "beta": 117.72}, "sites": [["C", "4a", 0, 0.0064, 0], ["C", "4a", 0.0626, 0.1532, 0.1848], ["C", "4a", 0.0887, 0.1957, 0.6416], ["C", "4a", 0.1058, 0.036, 0.2468], ["C", "4a", 0.2007, 0.2285, 0.7437], ["C", "4a", 0.2048, 0.4533, 0.917], ["C", "4a", 0.3591, 0.0678, 0.7289], ["C", "4a", 0.4349, 0.2688, 0.4195], ["H", "4a", 0.0395, 0.2421, 0.6841], ["H", "4a", 0.0629, 0.2297, 0.5243], ["H", "4a", 0.0744, 0.2486, 0.2358], ["H", "4a", 0.1623, 0.0099, 0.3617], ["H", "4a", 0.3681, 0.2415, 0.436], ["H", "4a", 0.4079, 0.3078, 0.3041], ["H", "4a", 0.4552, 0.4596, 0.8902], ["H", "4a", 0.4844, 0.1843, 0.4348], ["O", "4a", 0.1652, 0.2208, 0.9748], ["O", "4a", 0.2277, 0.2121, 0.5068], ["O", "4a", 0.3475, 0.2718, 0.0229], ["O", "4a", 0.3694, 0.3191, 0.7382], ["N", "4a", 0.0659, 0.0539, 0.6294], ["N", "4a", 0.4966, 0.3678, 0.5314], ["S", "4a", 0.2363, 0.2764, 0.9253], ["S", "4a", 0.2859, 0.2251, 0.6721], ["F", "4a", 0.1076, 0.4759, 0.8057], ["F", "4a", 0.2103, 0.4897, 0.0511], ["F", "4a", 0.2703, 0.4743, 0.3886], ["F", "4a", 0.2947, 0.0329, 0.2021], ["F", "4a", 0.4294, 0.0674, 0.8774], ["F", "4a", 0.409, 0.0523, 0.6443]], "relaxed_in": "r²SCAN+rVV10", "starting_structure": "a measured one from the Crystallography Open Database"}, "values": {"band_gap_eV": 5.8, "gap_type": "direct", "valence_top_at": "near k = (0, 0.37, 0)", "conduction_bottom_at": "near k = (0, 0.37, 0)", "least_direct_gap_eV": 5.8, "band_gap_with_spin_orbit_eV": 5.8}, "ground_state": {"method": "r²SCAN+rVV10", "program": "dft", "energy_above_hull_meV_per_atom": 326, "band_gap_eV": 4.8, "magnetic_order": "none"}, "notes_on_the_results": {"notes": ["The conduction bands are as low at Γ, to within 0.01 eV.", "Spin–orbit coupling doesn't change the gap in r²SCAN on this structure, and so is taken not to change HSE06's.", "The remaining notes are on the crystal's structure and ground state.", "Its volume ends 5% smaller than in the measured structure from which it began. The calculation leaves out thermal and zero-point expansion."]}, "run_times": {"this_property": ["HSE06 single point with band energies (60 atoms, 12 k-points, bands at 5 k-points): 2.5 min on 16 vCPUs (Intel Xeon).", "r²SCAN single point, 2 runs (60 atoms): 14 s (18 k-points) and 48 s (60 k-points) on 16 vCPUs (Intel Xeon).", "r²SCAN single point with band energies, 3 runs (60 atoms, 18 k-points): from 27 s (bands at 8 k-points) to 46 s (bands at 22 k-points) on 16 vCPUs (Intel Xeon), summing to 1.9 min.", "r²SCAN+SOC single point with band energies (60 atoms, 18 k-points, with a search for the band edges over many further k-points): 4.9 min on 16 vCPUs (Intel Xeon).", "Together these used 2.8 vCPU-hours.", "Of these, the runs added for a study of the band edges with spin–orbit coupling (methods run: r²SCAN, r²SCAN+SOC) used 2.1 vCPU-hours.", "A calculation may also rest on runs that weren't added for it."]}}